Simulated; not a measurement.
{"formula": "YScRh2Ga4", "space_group": "Amm2", "property": "plasma frequency and Fermi velocity", "method": {"name": "r²SCAN", "program": "The DFT code and BoltzTraP2 26.3.1", "known_error": "In our tests on 28 metals, its plasma frequencies missed the measured ones by 13% in the median and were mostly too high, most of all in the magnets Fe and FeSn, at 1.7 and 2.6 times the measured."}, "notes": ["BoltzTraP2 interpolated the bands from 1777 irreducible k-points. The sums over the Fermi surface are at 300 K, without spin–orbit coupling. The plasma frequency is Drude's, unscreened. All electrons are taken to have one mean free path λ, which isn't calculated. Correlations that make electrons heavier are left out."], "structure": {"cell": {"a": 6.597, "b": 4.271, "c": 9.811}, "sites": [["Y", "2a", 0, 0, 0], ["Sc", "2b", 0.5, 0, 0.1629], ["Rh", "2a", 0, 0, 0.2837], ["Rh", "2b", 0.5, 0, 0.8786], ["Ga", "4c", 0.2017, 0, 0.713], ["Ga", "4c", 0.3079, 0, 0.4451]], "relaxed_in": "r²SCAN", "starting_structure": "a calculated one from the Open Quantum Materials Database"}, "values": {"plasma_frequency_eV": 4.69, "rms_fermi_velocity_1e5_m_per_s": 4.95, "resistivity_times_mean_free_path_1e-16_ohm_m2": 11.9, "lowest_plasma_frequency_eV": 4.26, "highest_plasma_frequency_eV": 5.26, "resistivity_times_mean_free_path_along_best_axis_1e-16_ohm_m2": 9.89, "resistivity_times_mean_free_path_along_worst_axis_1e-16_ohm_m2": 14.5}, "ground_state": {"method": "r²SCAN", "program": "dft", "energy_above_hull_meV_per_atom": 45, "magnetic_order": "none"}, "notes_on_the_results": {"notes": ["The plasma frequency is 5.26 eV along b, 4.49 along c and 4.26 along a, with a root mean square of 4.69. On their own k-mesh, these sums have 0.59 states per eV and atom at the Fermi level.", "The resistivity times λ is 9.89 × 10⁻¹⁶ Ω m² along b, 12.1 along c and 14.5 along a, with a harmonic mean of 11.9."]}, "run_times": {"this_property": ["r²SCAN single point with band energies (8 atoms, 320 k-points, bands at 108 k-points): 23 s on 4 vCPUs (AMD EPYC).", "r²SCAN single point with band energies, 6 runs (8 atoms, 320 k-points): from 13 s (bands at 261 k-points) to 34 s (bands at 1,777 k-points) on 16 vCPUs (AMD EPYC), summing to 2.1 min.", "BoltzTraP2, band interpolation and Boltzmann transport, 4 runs (8 atoms, 6 bands): from 6 s (261 irreducible k-points) to 24 s (1,777 irreducible k-points) on 4 vCPUs (AMD EPYC), summing to 46 s.", "Together these used 38 vCPU-minutes."]}}